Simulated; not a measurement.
{"formula": "CuFeO(PO4)", "space_group": "Pnma", "property": "surface energy and band edges", "of": {"face": "(1 0 1)", "terminations": ["half a plane of O, with 2 O at 0.68 Å, O at 0.87 Å, FeOP at 1.23 Å, FeP (out of FeOP) at 1.55 Å and O at 1.91 Å beneath it as cut", "O (out of FeOP), with P at 1.43 Å, half a plane of O at 1.54 Å and O at 1.68 Å beneath it as cut"]}, "method": {"name": "r²SCAN+U (U = 2.5 eV on Fe) on a slab", "program": "dft"}, "notes": ["The cut isn't flat, but goes round some atoms.", "The cut breaks 9.0 Fe–O (1.92 to 2.28 Å) and 6.0 Cu–O (1.98 to 2.40 Å) bonds per nm², for the two new faces together.", "The slab's two sides differ, so its energy and stress are their means, and any pair of numbers is in the order of the terminations.", "With a U, the d or f electrons at a face may have several states, and no other was sought.", "The slab is bare and stoichiometric. A learned potential (PET-OMat) chose its cut.", "The remaining notes are on the crystal's structure and ground state.", "r²SCAN+U can choose the wrong magnetic order, or give one to a crystal that really has none."], "caution": "Some of these results are doubtful; see the notes after them.", "structure": {"cell": {"a": 7.584, "b": 6.407, "c": 7.144}, "sites": [["Cu", "4a", 0, 0, 0], ["Fe", "4c", 0.1757, 0.25, 0.287], ["P", "4c", 0.3921, 0.25, 0.8691], ["O", "4c", 0.0687, 0.25, 0.5313], ["O", "4c", 0.2364, 0.25, 0.0042], ["O", "4c", 0.4152, 0.25, 0.3699], ["O", "8d", 0.1236, 0.5564, 0.2399]], "relaxed_in": "r²SCAN+U (U = 2.5 eV on Fe)", "starting_structure": "a measured one from the Crystallography Open Database", "slab": {"atoms": 192, "thickness_A": 15.6, "surface_cell": {"a": 10.42, "b": 12.81, "gamma": 89.9}}}, "values": {"mean_surface_energy_J_per_m2": null, "ionisation_energy_eV": null, "electron_affinity_eV": null}, "ground_state": {"method": "r²SCAN+U", "program": "dft", "energy_above_hull_meV_per_atom": 0, "magnetic_order": "antiferromagnetic"}, "notes_on_the_results": {"notes": ["As cut, the slab has an electric field inside, from a polar cut or from charge that passes between its sides, and it wasn't relaxed. Another termination of this face needn't have one. Such a field tilts a slab's levels, and makes its energy depend on its thickness. So its figures are unreliable, and none is given as a value.", "The remaining notes are on the crystal's structure and ground state.", "In its magnetic order, a distortion shifts atoms by up to 0.02 Å, which is averaged out in the structure that is given.", "The crystal has moments on Cu, which has no U, and in our tests on such compounds the gap in r²SCAN+U was typically a third of HSE06's."], "on_the_method": {"known_error": "None applies, since it gives no value."}}, "run_times": {"this_property": ["The learned potential PET-OMat, first guess at the structure, which DFT may not use (64 atoms): 13 s on 4 vCPUs (Intel Xeon).", "The learned potential PET-OMat, screening and relaxations of candidate slabs, 7 runs: from 9 s (at most 96 atoms) to 20 min (at most 200 atoms, 8 faces) on 16 vCPUs, summing to 43 min.", "r²SCAN+U relaxation in a fixed cell, 6 runs (spin-polarised, cell with vacuum): from 1.9 min (64 atoms, 9 k-points, 8 steps) to 15 min (192 atoms, 8 k-points, 7 steps) on 16 vCPUs, summing to 43 min.", "r²SCAN+U single point, 15 runs (spin-polarised): from 26 s (64 atoms, 18 k-points) to 17 min (192 atoms, 12 k-points, cell with vacuum) on 16 vCPUs, summing to 49 min.", "r²SCAN+U single point, 2 runs (spin-polarised): 10 min (64 atoms, 390 k-points) and 13 min (192 atoms, 30 k-points, cell with vacuum) on 32 vCPUs.", "r²SCAN+U single point with band energies, 4 runs (spin-polarised): from 23 s (64 atoms, 12 k-points, bands at 1 k-point) to 24 min (192 atoms, 12 k-points, bands at 17 k-points, cell with vacuum) on 16 vCPUs, summing to 48 min.", "HSE06 single point with band energies (64 atoms, 8 k-points, bands at 2 k-points, spin-polarised): 93 s on 32 vCPUs (AMD EPYC).", "HSE06 single point (128 atoms, 2 k-points, spin-polarised, cell with vacuum): 5.6 min on 16 vCPUs (AMD EPYC).", "HSE06 single point (128 atoms, 6 k-points, spin-polarised, cell with vacuum): 49 min on 32 vCPUs (AMD EPYC).", "HSE06 single point (64 atoms, 4 k-points, spin-polarised, cell with vacuum): 38 min on 16 vCPUs (AMD EPYC).", "Together these used 100 vCPU-hours.", "These runs were for 5 cuts of its faces together."]}}